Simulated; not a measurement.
{"formula": "CuSO4", "space_group": "Pnma", "property": "the electronic and static permittivities, Born charges and optical vibrations at Γ", "method": {"name": "the dielectric response, starting from the crystal as relaxed in RPBE", "program": "our DFT code", "run_in": "RPBE", "as_run": ["Our DFT code calculated the response to a field and the vibrations at Γ by perturbation theory in RPBE, for the relaxed crystal, in its magnetic order."], "by_quantity": ["birefringence: RPBE, of the electrons alone, at long wavelengths; in size", "refractive index: RPBE, of the electrons alone, at long wavelengths"], "in_general": "Perturbation theory gives the electronic permittivity and, except in most magnets, the Born charges. Where it can't take the ground state's functional, another stands in. Harmonic vibrations give the ions' part. Against measurements, r²SCAN's electronic permittivity was typically 5% off (HSE06's 2%), at worst 31% high or 66% low, and the top frequency 3%. Across 120 crystals, r²SCAN's static permittivity was typically 4% off below 20, and 21% above. Our DFT code gives the electrons' response and force constants. A repeat uses VASP. Our own scripts take slopes where runs give only forces or Berry phases, impose symmetry and sum rules, find the modes, and apply Gonze and Lee's formulas.", "caveats": ["In our tests r²SCAN's ε∞ was 7% above measurement in GaAs, but 29% in Cu₂O, whose band edge has d states."]}, "notes": ["Our DFT code calculated the response to a field and the vibrations at Γ by perturbation theory in RPBE, for the relaxed crystal, in its magnetic order."], "caution": "Some of these results are doubtful; see the notes after them.", "structure": {"cell": {"a": 8.191, "b": 7.226, "c": 5.479}, "sites": [["Cu", "4a", 0, 0, 0], ["S", "4c", 0.1922, 0.25, 0.3677], ["O", "4c", 0.0886, 0.25, 0.5824], ["O", "4c", 0.3786, 0.25, 0.4375], ["O", "8d", 0.1766, 0.0778, 0.2134]], "relaxed_in": "RPBE", "starting_structure": "a measured one from the Crystallography Open Database"}, "values": {"electronic_permittivity": 6.53, "static_permittivity": 10.5, "refractive_index": 2.554, "birefringence": 0.535, "lowest_optical_vibration_at_Γ_in_cm⁻¹": 49, "highest_vibration_at_Γ_without_the_longitudinal_shift_in_cm⁻¹": 1216, "highest_vibration_at_Γ_with_the_longitudinal_shift_in_cm⁻¹": 1241}, "notes_on_the_results": {"notes": ["Electronic permittivity ε∞, with the ions held: 7.02 along a, 7.61 along b and 4.95 along c, with a mean of 6.53. Well below the gap and above the vibrations, the mean gives a refractive index of 2.554, and the birefringence is 0.535. In RPBE, whose gaps are usually too narrow, the least direct gap is only 0.67 eV, so the index and the figures that follow from it may be too large. In our tests r²SCAN's ε∞ was 7% above measurement in GaAs, but 29% in Cu₂O, whose band edge has d states.", "Born charges in e, as means over directions: Cu +2.21 (principal values +1.29, +2.27 and +3.06), S +4.14 (principal values +3.25, +3.95 and +5.23), O1 −1.29 (principal values −1.98, −0.97 and −0.94), O2 −1.87 (principal values −3.40, −1.60 and −0.60), O3 −1.59 (principal values −3.27, −0.84 and −0.67).", "Static permittivity, with the ions free and the cell held: 10.0 along a, 11.9 along b and 9.52 along c, with a mean of 10.5. Of the 3.95 that the ions add to the mean, 0.63 comes from the vibration at 106 cm⁻¹ (kinetic energy 63% O and 32% Cu), 0.60 from that at 195 cm⁻¹ (56% Cu and 36% O) and 0.35 from that at 772 cm⁻¹ (65% O and 34% S). The lowest vibration that adds 0.1 or more is at 63 cm⁻¹ (65% Cu and 33% O), and adds 0.27. The polar vibrations' mean frequency, weighted by what each adds and taken over inverse squares, is 148 cm⁻¹.", "Optical vibrations at Γ, without the longitudinal shift, run from 49 to 1216 cm⁻¹, and number 69. The lowest one's kinetic energy is 63% Cu and 37% O, and the highest one's 58% O and 42% S. With the field that a long polar wave brings, the highest frequency in any direction is 1241 cm⁻¹."], "on_the_method": {"caveats": ["In RPBE, whose gaps are usually too narrow, the least direct gap is only 0.67 eV, so the index and the figures that follow from it may be too large."]}}, "run_times": {"this_calculation": ["Our DFT code, RPBE DFPT Γ-point phonons, permittivity and Born charges with their ground state (24 atoms, 120 k-points, 960-point k-mesh for the field's response in a reduced basis, spin-polarised): 44 min on 32 vCPUs (Intel Xeon)."]}}